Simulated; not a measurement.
{"reaction": "[TiOF(OH)₃]²⁻ + HF ⇌ [TiOF₂(OH)₂]²⁻ + H₂O", "what": "Exchange of hydroxide, oxide or water for HF, to give Ti(IV) with 2 × fluoride, at a net charge of −2", "ligand": {"name": "fluoride", "as_a_neutral_molecule": "HF", "SMILES_without_its_movable_protons,_and_with_its_donors_numbered": "[F-:1]"}, "about": "An equilibrium in water at 25 °C and infinite dilution, of the sort that decides what wet etches, cleans and polishes dissolve and keep in solution. A complex here has one central atom, and is given in its lowest form found, with whatever number of bound waters that has. Ions and ligands are crossed to fill series, so many of these species would really precipitate, polymerise or react further, or form too slowly to be seen, and none of that is considered.", "series": ["Exchange of hydroxide, oxide or water for HF, to give M(IV) with 2 × fluoride, at a net charge of −2", "Exchange of hydroxide, oxide or water for L, with a charge of 0, to give Ti(IV) with 2 × L, at a net charge of −2", "Exchange of hydroxide, oxide or water for HF, to give Ti(IV) with n × fluoride, at a net charge of −2", "Exchange of hydroxide, oxide or water for HF, to give Ti(IV) with 2 × fluoride, at a net charge of q"], "method": {"solvent": "There are two models of the water, both inside a continuum. The fuller one gives each solute 12 explicit outer waters, beyond any that are bound to its centre. The other has no outer waters. The continuum has no hydrogen bonds, and hydrates small or highly charged ions too weakly, so without outer waters a reaction that neutralises charge is often too favourable by many powers of ten.", "structures": "The learned potential OrbMol-v2, with a cheap continuum and corrections from DFT, searched the number of bound waters, the donors, the protons' places, the shape and the conformation. The lowest forms were then relaxed in B3LYP-D4 by PySCF, in C-PCM water with SMD's radii, with def2-SVP on H to F, def2-TZVP on heavier atoms (less the main groups' f functions), and diffuse functions on N, chalcogens and halogens. They were ranked by their free energy in ωB97M-V, the main method, less 8 kJ/mol for each bound water, which is our estimate of its gain from outer waters. The lowest was given outer waters, as were any close second and any likely form with one or two more bound waters, which may last only among outer ones. The lowest of those was then taken, by that method and the potential's vibrations, or by DFT's own where those were in doubt. It's used in every method. The model with no outer waters uses the form from which that cluster was begun, which needn't be its own lowest. Except under its clusters, a species is described below as it is with no outer waters.", "outer_waters": "The learned potential searched about 250 arrangements of the outer waters on that form, and B3LYP-D4 relaxed the whole of the likeliest cluster in which the solute keeps its protons and ligands. Its vibrations are from one-sided differences of DFT's forces, less the potential's estimate of their anharmonic error. A solute X has the chemical potential of X(H₂O)₁₂, less that of (H₂O)₁₂ at a twelfth of the liquid's concentration. One minimum so stands for the liquid's many arrangements. Bound waters may come off as it relaxes, which leaves more than 12 outer ones, and those further ones are subtracted at water's own chemical potential. The solute's conformation isn't searched again among the waters, so it may keep an inner hydrogen bond that they would really open. A free ligand, or an ion with only water's ligands, usually has the mean of two or three independent searches. Any CCSD(T) value with outer waters is ωB97M-V's, plus what CCSD(T) changes in the reaction without them, in which each proton is for this counted as H₃O⁺ less H₂O. There is none if a species has another form among the waters.", "free_energies": "All methods share the terms for nuclear motion: a rigid rotor with B3LYP-D4's unscaled harmonic vibrations, from differences of its forces, with Grimme's free-rotor entropy for modes under about 100 cm⁻¹. Small imaginary wavenumbers, which waters' nearly free turns often give, count as real. The terms include the spin's multiplicity and the symmetry number, which for a complex and its clusters is that of its donors on the nearest ideal polyhedron, halved if it's chiral and its ligand isn't. A linear complex has the whole molecule's, if that is larger. Other forms, conformers and orbital degeneracy aren't counted. Solutes are at 1 mol/L, and water is the pure liquid.", "stand_ins": "So it searched again, with a closed-shell element standing in for the centre, for the forms and outer waters of [TiOF(OH)₃]²⁻, and for the forms and outer waters of [TiOF₂(OH)₂]²⁻. DFT relaxed both results with the real element, and the second was taken if it was clearly lower or a new form.", "energies": "Final energies are single points by PySCF, in the def2-TZVPD basis with density fitting, in SMD's continuum of water at 25 °C, with SMD18's radii for Br and I and at least 2 Å for each metal. Elements past Kr have def2's scalar-relativistic core potentials, and there is no other relativity, no spin–orbit coupling and no counterpoise correction. The second continuum is C-PCM, with 1.2 times the van der Waals radii (1.32 Å for H, and at least 2.4 Å for metals) and no surface tensions. The values in a vacuum are on the same structures. There most ions with two or more negative charges don't bind their last electrons, which only the basis holds in. CCSD(T) is a composite estimate of its basis limit in a vacuum, with ωB97M-V's solvation energy added: Hartree–Fock in quadruple zeta, MP2's correlation extrapolated from triple and quadruple zeta (both by PySCF), and Psi4's DLPNO-CCSD(T) less its local MP2 in triple zeta, with its normal cut-offs, but for a tight one on pairs and looser ones on triples. The bases are jun-cc-pV(n+d)Z for H, B to F and Al to Cl, cc-pwCVnZ for the d block, and aug-cc-pwCVnZ less its highest diffuse shell for the heavier p block, with core potentials from Cu on. The d block's outer cores and the heavier p block's d shells are correlated, and other cores are frozen. On 14 small reactions of ours, the local approximation was 0.014 eV (0.6% of their mean size) from canonical CCSD(T) on average, and at most 0.04 eV (3%), and bound every complex a little too weakly. The local approximation can err more for a metal's oxo ions than for other species. On seven such reactions it was within 0.04 eV of canonical CCSD(T) for four, and off by 1.0, 2.2 and 2.3 powers of ten for the rest, the last being for HMnO₄'s pKa with no outer waters, which it puts at −2.0 against the canonical −4.3 (about 50% off).", "water": "With outer waters, a water molecule's chemical potential is the step from (H₂O)₁₂ to (H₂O)₁₃, by the means of about 16 searches of each. Without them, it's that of one molecule in the continuum, at 55.34 mol/L.", "properties": "Charges, spins and Wiberg's bond orders are of ωB97M-V's orbitals in SMD, in intrinsic atomic orbitals that are built on the free atoms' Hartree–Fock orbitals. The frontier levels are that calculation's too, where the lowest empty one is often a diffuse state, and the dipole is about the centre of mass.", "tests": "Of 464 species that were searched again with twice the starts, 13 came out over 14 kJ/mol lower with outer waters, which is 2.5 powers of ten in a constant, and 13 as much higher. The largest fall was 25 kJ/mol. Of 925 searches of outer waters on ions that had several, 1 ended over 25 kJ/mol above their middle one, or the lower of two. Such a stray is left out, but wouldn't be noticed in a complex with a ligand, which nearly always has only one. In 189 reactions with no outer waters, ωB97M-V/def2-QZVPPD was 2.9 kJ/mol from the main method on average (4.2% of their free energies' mean size). In 189 reactions with no outer waters, ωB97M-V by Psi4 was 0.9 kJ/mol from the main method on average (1.3% of their free energies' mean size).", "runs": "The runs below include those on rival forms, whose warnings needn't apply to the forms that are used."}, "results": [{"model": "with 12 outer waters", "equation": "[TiOF(OH)₃]²⁻ + HF ⇌ [TiOF₂(OH)₂]²⁻ + H₂O", "known_error": "We found too few measured constants of this sort to check it. As a rough guide, this is the check of our binding constants. Against 553 binding constants that were measured, or follow from measured constants, ωB97M-V's values with 12 outer waters were 2.5 powers of ten off on average (50% of their mean size), with a mean error of +1.8.", "scatter": "Independent searches of one solute's outer waters scatter by about 6 kJ/mol, which here is a standard deviation of about 1.5 in the value.", "log₁₀ K of exchange": {"ωB97M-V": 8.9, "PBE0-D3(BJ)": 7.6, "r²SCAN-D4": 7.5, "CCSD(T)": 8.4}, "agreement": "The 4 methods agree in sign, and span 1.4, or 16% of ωB97M-V's value. They share the structures and the model of the water, whose errors aren't in that spread."}, {"model": "with no outer waters", "equation": "[TiOF(OH)₃]²⁻ + HF ⇌ [TiOF₂(OH)₂]²⁻ + H₂O", "known_error": "We found too few measured constants of this sort to check it. As a rough guide, this is the check of our binding constants. Against 553 binding constants that were measured, or follow from measured constants, ωB97M-V's values with no outer waters were 9.3 powers of ten off on average (185% of their mean size), with a mean error of +9.3.", "log₁₀ K of exchange": {"ωB97M-V": 12.1, "PBE0-D3(BJ)": 12.0, "r²SCAN-D4": 12.4, "LC-ωPBE-D3(BJ)": 12.7, "CCSD(T)": 11.5}, "agreement": "The 5 methods agree in sign, and span 1.2, or 10% of ωB97M-V's value. They share the structures and the model of the water, whose errors aren't in that spread.", "in_another_continuum": {"ωB97M-V in C-PCM": 13.1}}], "free_energy's_parts_kJ_per_mol": {"ωB97M-V energy in a vacuum": -85.6, "ωB97M-V SMD solvation": 4.7, "B3LYP-D4 nuclear motion, with spin and symmetry": 11.9, "total with no outer waters": -69.0, "ωB97M-V change to the model with outer waters": 18.2, "total with 12 outer waters": -50.8}, "species": [{"species": "[TiOF(OH)₃]²⁻", "spin": "singlet", "coordination_number": 5, "shape": "distorted square pyramidal", "opposite_each_other": ["F and OH"], "bonds_to_the_centre": [{"donor": "F", "B3LYP-D4_lengths_Å": [1.942], "ωB97M-V_bond_orders": [0.51]}, {"donor": "O", "B3LYP-D4_lengths_Å": [1.696], "ωB97M-V_bond_orders": [1.62]}, {"donor": "OH", "B3LYP-D4_lengths_Å": [1.972, 1.976, 1.978], "ωB97M-V_bond_orders": [0.6, 0.61, 0.59]}], "ωB97M-V_charges_e": {"Ti": 1.42, "F": -0.67, "OH, on average": -0.61, "O": -0.91}, "most_positive_proton": {"on": "O", "ωB97M-V_charge_e": 0.371, "B3LYP-D4_bond_length_Å": 0.968}, "ωB97M-V_levels_eV": {"highest filled": -9.659, "lowest empty": 0.927}, "ωB97M-V_dipole_D": 2.28, "ωB97M-V_SMD_solvation_energy_kJ_per_mol": -937.5, "CCSD_T1_diagnostic": 0.0245, "B3LYP-D4_zero_point_energy_kJ_per_mol": 109.4, "symmetry_number": 1, "searched": {"relaxations by the learned potential": 396, "constitutions ranked by DFT": 21, "forms that DFT began to relax": 13}, "other_forms": [{"form": "[TiF(OH)₅]²⁻", "spin": "singlet", "shape": "octahedral", "donors": {"F": 1, "OH": 5}, "free_energy_above_it_with_no_outer_waters_kJ_per_mol": {"ωB97M-V": 22.4, "PBE0-D3(BJ)": 26.1, "r²SCAN-D4": 16.9, "LC-ωPBE-D3(BJ)": 31.1}}], "forms_compared_with_outer_waters": {"about": "Each is from its own search, and as DFT left it. Their free energies are by ωB97M-V and the learned potential's vibrations, and are unsure by about 10 kJ/mol. ", "forms": [{"form": "[TiOF(OH)₃]²⁻", "spin": "singlet", "shape": "trigonal bipyramidal", "donors": {"F": 1, "OH": 3, "O": 1}, "free_energy_kJ_per_mol": 0}, {"form": "[TiOF(OH)₃(H₂O)]²⁻", "spin": "singlet", "shape": "octahedral", "donors": {"F": 1, "OH": 3, "O": 1, "H₂O": 1}, "free_energy_kJ_per_mol": 19}]}, "its_clusters_with_outer_waters": [{"hydrogen_bonds_given_to_the_outer_waters": 2, "hydrogen_bonds_taken_from_them": 8, "ωB97M-V_charge_on_them_e": -0.59, "B3LYP-D4_bonds_to_the_centre_Å": {"F": [1.952], "O": [1.687], "OH": [1.961, 1.968, 1.992]}, "ωB97M-V_chemical_potential_less_that_with_no_outer_waters_kJ_per_mol": -42.7}]}, {"species": "HF", "spin": "singlet", "most_positive_proton": {"on": "F", "ωB97M-V_charge_e": 0.511, "B3LYP-D4_bond_length_Å": 0.936}, "ωB97M-V_most_negative_donor's_charge_e": -0.51, "ωB97M-V_levels_eV": {"highest filled": -14.327, "lowest empty": 2.126}, "ωB97M-V_dipole_D": 2.17, "ωB97M-V_SMD_solvation_energy_kJ_per_mol": -17.9, "CCSD_T1_diagnostic": 0.01, "B3LYP-D4_zero_point_energy_kJ_per_mol": 23.4, "symmetry_number": 1, "searched": {"relaxations by the learned potential": 88, "constitutions ranked by DFT": 1, "forms that DFT began to relax": 1}, "its_clusters_with_outer_waters": [{"hydrogen_bonds_given_to_the_outer_waters": 1, "hydrogen_bonds_taken_from_them": 2, "ωB97M-V_charge_on_them_e": 0.17, "ωB97M-V_chemical_potential_less_that_with_no_outer_waters_kJ_per_mol": -12.1}, {"hydrogen_bonds_given_to_the_outer_waters": 1, "hydrogen_bonds_taken_from_them": 1, "ωB97M-V_charge_on_them_e": 0.16, "ωB97M-V_chemical_potential_less_that_with_no_outer_waters_kJ_per_mol": -9.1}, {"hydrogen_bonds_given_to_the_outer_waters": 1, "hydrogen_bonds_taken_from_them": 2, "ωB97M-V_charge_on_them_e": 0.17, "ωB97M-V_chemical_potential_less_that_with_no_outer_waters_kJ_per_mol": -8.6}]}, {"species": "[TiOF₂(OH)₂]²⁻", "spin": "singlet", "coordination_number": 5, "shape": "distorted square pyramidal", "bonds_to_the_centre": [{"donor": "F", "B3LYP-D4_lengths_Å": [1.924, 1.935], "ωB97M-V_bond_orders": [0.54, 0.52]}, {"donor": "O", "B3LYP-D4_lengths_Å": [1.689], "ωB97M-V_bond_orders": [1.65]}, {"donor": "OH", "B3LYP-D4_lengths_Å": [1.967, 1.974], "ωB97M-V_bond_orders": [0.62, 0.6]}], "ωB97M-V_charges_e": {"Ti": 1.45, "F, on average": -0.67, "OH, on average": -0.61, "O": -0.9}, "most_positive_proton": {"on": "O", "ωB97M-V_charge_e": 0.372, "B3LYP-D4_bond_length_Å": 0.968}, "ωB97M-V_levels_eV": {"highest filled": -9.746, "lowest empty": 0.932}, "ωB97M-V_dipole_D": 3.16, "ωB97M-V_SMD_solvation_energy_kJ_per_mol": -920.0, "CCSD_T1_diagnostic": 0.0244, "B3LYP-D4_zero_point_energy_kJ_per_mol": 81.8, "symmetry_number": 1, "searched": {"relaxations by the learned potential": 396, "constitutions ranked by DFT": 25, "forms that DFT began to relax": 15}, "other_forms": [{"form": "[TiF₂(OH)₄]²⁻", "spin": "singlet", "shape": "octahedral", "donors": {"F": 2, "OH": 4}, "free_energy_above_it_with_no_outer_waters_kJ_per_mol": {"ωB97M-V": 18.8, "PBE0-D3(BJ)": 23.0, "r²SCAN-D4": 13.3, "LC-ωPBE-D3(BJ)": 28.0}}], "B3LYP-D4_harmonic_wavenumbers_cm⁻¹": "74 156 180 231 261 266 272 277 304 400 487 495 524 622 634 878 3807 3814", "B3LYP-D4_atoms_Å": "Ti 0.000 0.000 0.000; F 0.811 -0.897 -1.510; F -0.555 -1.751 0.573; O -0.299 1.514 -1.230; O 1.306 0.436 0.979; O -1.632 0.622 0.905; H 0.392 1.572 -1.907; H -1.762 1.580 0.859", "forms_compared_with_outer_waters": {"about": "Each is from its own search, and as DFT left it. Their free energies are by ωB97M-V and the learned potential's vibrations, and are unsure by about 10 kJ/mol. ", "forms": [{"form": "[TiOF₂(OH)₂]²⁻", "spin": "singlet", "shape": "square pyramidal", "donors": {"F": 2, "OH": 2, "O": 1}, "free_energy_kJ_per_mol": 0}, {"form": "[TiF₂(OH)₄]²⁻", "spin": "singlet", "shape": "octahedral", "donors": {"F": 2, "OH": 4}, "free_energy_kJ_per_mol": 16}]}, "its_clusters_with_outer_waters": [{"hydrogen_bonds_given_to_the_outer_waters": 1, "hydrogen_bonds_taken_from_them": 10, "ωB97M-V_charge_on_them_e": -0.65, "B3LYP-D4_bonds_to_the_centre_Å": {"F": [1.906, 1.966], "O": [1.694], "OH": [1.937, 1.971]}, "ωB97M-V_chemical_potential_less_that_with_no_outer_waters_kJ_per_mol": -43.5}], "the_first_cluster's_B3LYP-D4_atoms_Å": "Ti 0.000 0.000 0.000; F 1.283 -0.721 -1.304; F -0.837 -1.703 -0.176; O 0.367 1.702 -0.923; O 0.886 -0.050 1.444; O -1.675 0.814 0.532; H 1.128 1.695 -1.522; H -2.104 1.342 -0.169; O 1.140 -3.035 -2.679; H 1.821 -2.953 -3.363; H 1.190 -2.191 -2.178; O 3.481 0.970 1.123; H 3.639 0.876 0.158; H 2.589 0.575 1.253; O -1.385 2.620 2.560; H -1.505 1.960 1.828; H -0.565 2.313 3.019; O 0.988 1.644 3.586; H 0.968 0.964 2.868; H 1.609 2.320 3.235; O -3.532 -0.322 2.175; H -3.534 0.282 2.949; H -2.888 0.096 1.548; O 2.662 3.423 2.131; H 3.037 2.622 1.695; H 1.881 3.662 1.575; O 2.203 -2.366 2.086; H 1.723 -1.534 1.854; H 3.139 -2.138 1.985; O -1.976 -2.641 2.151; H -2.568 -1.867 2.291; H -1.513 -2.408 1.321; O -2.025 2.600 -1.790; H -2.128 3.503 -1.457; H -1.088 2.355 -1.571; O -3.313 1.617 4.222; H -4.076 2.215 4.238; H -2.637 2.078 3.662; O 0.348 3.918 0.654; H 0.376 3.131 0.050; H -0.306 3.653 1.334; O 3.619 0.547 -1.649; H 2.791 0.016 -1.605; H 4.305 -0.075 -1.934"}], "run_times": ["a search by a learned potential (OrbMol-v2, with a cheap continuum), with single points by B3LYP-D4 in C-PCM water in PySCF, 4 runs (2 to 12 atoms): 18 to 91 s each on 8 vCPUs (AMD EPYC).", "relaxation of the likeliest forms by B3LYP-D4 in C-PCM water, in PySCF, 6 runs (11 to 15 atoms): 66 to 222 s each on 8 vCPUs (AMD EPYC, Intel Xeon).", "a search by a learned potential (OrbMol-v2, with a cheap continuum), with single points and forces by B3LYP-D4 in C-PCM water in PySCF, 2 runs (14 to 15 atoms): 156 to 238 s each on 8 vCPUs (AMD EPYC).", "a search by a learned potential (OrbMol-v2, with a cheap continuum and a closed-shell stand-in for the centre), with single points and forces by B3LYP-D4 in C-PCM water in PySCF, 2 runs (14 to 15 atoms): 209 to 214 s each on 8 vCPUs (AMD EPYC).", "relaxation of the likeliest forms by B3LYP-D4 in C-PCM water, in PySCF, 2 runs (2 to 3 atoms): 16 to 17 s each on 4 vCPUs (AMD EPYC).", "vibrations by B3LYP-D4 in C-PCM water, in PySCF, 6 runs (2 to 12 atoms): 5 to 391 s each on 4 vCPUs (AMD EPYC).", "def2-TZVPD single points in PySCF, in four functionals in SMD water, and in ωB97M-V also in C-PCM and a vacuum, 13 runs (2 to 12 atoms): 9 to 304 s each on 4 vCPUs (AMD EPYC, Intel Xeon).", "a search for forms with more bound waters by a learned potential (OrbMol-v2, with a cheap continuum), with single points by B3LYP-D4 in C-PCM water in PySCF, 2 runs (14 to 15 atoms): 33 to 51 s each on 8 vCPUs (AMD EPYC, Intel Xeon).", "a search of outer waters by a learned potential (OrbMol-v2, with a cheap continuum), 7 runs (38 to 48 atoms): 374 to 866 s each on 32 vCPUs (AMD EPYC, Intel Xeon).", "relaxation with outer waters by B3LYP-D4 in C-PCM water, in PySCF, 11 runs (38 to 48 atoms): 313 to 1,182 s each on 16 vCPUs (AMD EPYC, Intel Xeon).", "a search of outer waters by a learned potential (OrbMol-v2, with a cheap continuum), with a closed-shell stand-in for the centre, 4 runs (44 to 48 atoms): 866 to 1,420 s each on 32 vCPUs (AMD EPYC).", "def2-TZVPD single points in PySCF, in three functionals in SMD water, 4 runs (44 to 48 atoms): 806 to 1,170 s each on 16 vCPUs (AMD EPYC).", "vibrations with outer waters by B3LYP-D4 in C-PCM water, in PySCF, 5 runs (38 to 45 atoms): 856 to 2,378 s each on 32 vCPUs (AMD EPYC, Intel Xeon).", "def2-TZVPD single points in PySCF, in three functionals in SMD water, 3 runs (38 atoms): 551 to 857 s each on 8 vCPUs (AMD EPYC, Intel Xeon)."]}